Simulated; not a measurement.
{"material": "amorphous Al₃₇Si₃₄La₂₉ oxide", "nominal_atomic_percent": {"Al": 13.86, "La": 10.86, "O": 62.55, "Si": 12.73}, "how_its_cells_were_made": "The learned potential PET-MAD-S 1.6 cooled 6 melts of about 102 atoms (starting temperature 3900 to 4200 K) at 85 to 93 K/ps, with its pressure corrected to DFT's, to 45% of their starting temperature, and then to 300 K in a few ps. VASP, in r²SCAN+rVV10 without spin, then relaxed each glass's atoms and volume at 0 K. Springs kept the hot anions from pairing. So fast a quench leaves more disorder than a real glass has, and the composition may really crystallise or unmix.", "cell": "Number 5 of 6. One cell's values scatter about the glass's.", "atoms_in_the_cell": {"Al": 15, "La": 11, "O": 65, "Si": 13}, "structure": {"method": "A learned potential's quench, last relaxed in r²SCAN+rVV10 by our DFT code.", "cubic_cell_side_angstrom": 11.073, "positions_angstrom": {"Al": [[4.15, 3.15, 4.95], [1.37, 2.93, 7.5], [1.73, 8.82, 5.51], [0.85, 7.13, 0.04], [0.24, 0.2, 4.28], [4.22, 5.39, 7.48], [3.32, 5.68, 2.0], [3.95, 9.57, 9.77], [0.47, 1.27, 1.32], [8.92, 8.62, 10.25], [0.38, 8.61, 2.84], [9.32, 10.39, 1.9], [9.54, 2.16, 6.53], [7.34, 7.19, 4.57], [2.83, 1.33, 3.21]], "La": [[7.23, 0.15, 9.16], [6.44, 9.14, 1.52], [0.98, 5.43, 4.6], [6.58, 3.09, 6.84], [6.23, 5.98, 9.92], [0.61, 10.77, 7.82], [10.65, 5.34, 8.73], [9.21, 6.21, 1.38], [7.78, 1.81, 1.41], [8.35, 10.58, 5.1], [5.38, 8.55, 6.98]], "O": [[10.35, 9.85, 9.67], [0.77, 7.82, 4.46], [8.52, 3.14, 5.19], [3.61, 8.11, 8.84], [7.66, 5.53, 4.97], [10.29, 9.95, 3.52], [7.75, 10.81, 2.69], [5.13, 3.91, 3.75], [7.86, 7.74, 2.99], [1.8, 4.78, 2.43], [7.5, 4.16, 2.69], [3.32, 6.23, 3.73], [2.85, 6.37, 7.06], [0.75, 4.31, 6.62], [1.97, 9.26, 2.4], [0.56, 2.91, 0.93], [1.74, 3.6, 9.12], [8.32, 2.08, 10.23], [4.01, 10.79, 6.59], [5.7, 6.33, 7.72], [3.99, 2.45, 10.26], [3.12, 10.91, 8.99], [2.65, 2.68, 4.31], [1.52, 8.54, 7.27], [8.64, 4.78, 10.34], [4.06, 9.35, 0.44], [4.36, 8.31, 2.64], [1.26, 10.49, 5.45], [0.38, 5.34, 0.16], [4.42, 4.08, 6.39], [2.74, 7.05, 1.0], [10.64, 9.48, 1.2], [10.13, 7.33, 10.5], [6.03, 10.24, 5.21], [5.82, 0.77, 0.32], [1.52, 8.82, 10.77], [8.28, 10.03, 0.25], [1.42, 6.7, 9.31], [8.15, 8.62, 8.59], [3.44, 8.47, 5.22], [5.61, 7.31, 4.74], [5.14, 5.55, 1.67], [7.52, 7.53, 0.05], [2.82, 4.41, 0.32], [4.08, 4.87, 9.16], [5.22, 1.74, 5.32], [9.87, 4.87, 3.54], [1.14, 0.89, 2.92], [3.85, 0.07, 3.87], [3.51, 1.64, 1.63], [10.13, 1.11, 5.15], [5.67, 3.11, 1.22], [7.82, 8.19, 6.0], [9.85, 0.98, 1.66], [5.61, 9.64, 9.17], [9.79, 6.88, 7.32], [8.95, 3.51, 7.98], [11.01, 1.89, 7.53], [2.71, 1.82, 7.35], [6.64, 3.8, 9.1], [8.11, 1.12, 7.01], [9.81, 9.59, 6.8], [0.14, 7.15, 1.89], [5.35, 1.32, 8.14], [0.95, 0.32, 11.02]], "Si": [[1.28, 4.29, 0.97], [3.85, 0.78, 7.86], [4.66, 1.89, 0.57], [9.0, 8.25, 7.21], [8.2, 3.49, 9.45], [5.82, 4.26, 2.39], [2.3, 7.42, 8.18], [3.13, 3.79, 9.9], [3.1, 8.59, 1.51], [4.76, 0.17, 5.17], [0.35, 9.92, 10.91], [8.47, 4.41, 4.18], [4.16, 7.56, 4.1]]}}, "density": {"method": "The volume that VASP's r²SCAN+rVV10 gave after the learned potential's quench.", "known_error": "It was 4% from the measured density (root mean square) in 45 oxide glasses and dense films.", "g_per_cm3": 4.08}, "thermal_conductivity": {"method": "Calculated by the harmonic theory of Allen and Feldman, in r²SCAN+rVV10 without spin, by our plane-wave PAW DFT code. That relaxed the cell's atoms again at its volume, to 0.003 eV/Å, and found its force constants by perturbation theory, at 500 eV and Γ. They were interpolated to 4×4×4 wavevectors, with the long-ranged forces of the Born charges. A mode's diffusivity sums its couplings to the others by the heat flux, and we gave that sum's delta function a Gaussian's standard deviation of 1.3 meV, which is four spacings of the lower half of the modes. The modes have Bose–Einstein statistics, and the structure is frozen at every temperature. Anharmonicity, the long free paths of sound waves, any electrons' heat and a film's interfaces are left out.", "known_error": "It usually reads low, and it failed its check on films. For about 55 bulk oxide glasses at room temperature, it gave a median 0.8 of the measured value, and 0.65 to 1.1 for eight in ten. About a quarter of those were measured as diffusivities, which we multiplied by our own heat capacities. For 19 oxide and nitride films the median was 0.8 too, but that range was 0.5 to 1.6, and it predicted the changes between one laboratory's films no better than assuming none. In–Zn and In–Ga–Zn oxides read 0.45 to 0.75, and no oxide of Hf or Zr could be checked. Other temperatures are nearly unchecked, and the cold values can be much lower still, as Si₃N₄'s was at 100 K.", "at_300_k_w_per_m_k": 0.783, "along_x_y_and_z_at_300_k_w_per_m_k": [0.71, 0.773, 0.867], "by_temperature_w_per_m_k": {"100 K": 0.371, "150 K": 0.528, "200 K": 0.642, "250 K": 0.724, "300 K": 0.783, "400 K": 0.86, "500 K": 0.906, "600 K": 0.934}}, "dielectric_response": {"method": "Perturbation theory in r²SCAN+rVV10 by our DFT code, on a shifted 2×2×2 mesh, with the ions' part from the harmonic modes at Γ. One soft mode can dominate that part in a cell.", "known_error": "These weren't themselves checked against measurements. In 356 oxide cells both constants were a median 2% above those of a method in VASP, whose static constant erred by about 25% against measured oxides. That one was 1.6 to 1.8 times too high for five of nine films with much La or Zr, and only 0.4 to 0.6 of the four highest measured constants, those of Nb₂O₅, SrTa₂O₆, LaLuO₃ and a bismuth borate.", "electronic_dielectric_constant": 3.07, "static_dielectric_constant": 11.6, "mean_born_charges_e": {"Al": 2.8, "La": 3.93, "O": -1.95, "Si": 3.21}}, "run_times": ["r²SCAN+rVV10 relaxation, perturbation theory with a field and Allen–Feldman sums in our DFT code (104 atoms): 509 s on 16 vCPUs (AMD EPYC)."]}